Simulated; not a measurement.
{"material": "amorphous Ta₆₁Ti₃₉ oxide", "family": "amorphous high-κ oxides", "design": {"base": "Ta", "second": "Ti", "second_percent": 39, "third": null, "third_percent": 0, "fourth": null, "fourth_percent": 0, "nitrogen": 0}, "nominal_atomic_percent": {"O": 69.74, "Ta": 18.46, "Ti": 11.8}, "method": "One cell of this glass, which learned potentials quenched from the melt and DFT then relaxed. One cell's values scatter about the glass's. Springs kept the hot anions from pairing. So fast a quench leaves more disorder than a real glass has, and the composition may really crystallise or unmix. VASP then calculated the cells in r²SCAN+rVV10 at one k-point, without spin. A cell counts as relaxed if no force is over 0.15 eV/Å. A learned potential proposes how the ions follow a strain or a field, and directions in which it slides are pinned. That can leave one cell's modulus a fifth too high. The moduli are Voigt's averages, an upper bound. Neighbours are counted within 1.32 times the cation's usual distance to its three nearest anions, and their means are over the cations. The mean bond length averages each kind of bond's median. The formation energy is from the elements' crystals and molecules, whose runs had their own cutoff and k-meshes, with no correction. The electrons' responses are plain r²SCAN's. The spectrum is of independent electrons on a finer mesh, with the empty bands raised by HSE06's shift. Tauc's line is fitted where α is 30,000 to 200,000 per cm, and no gap is given where it ends well below the cells' lowest transitions. The index is at 633 nm, from ε∞ in a finite field, with that spectrum's dispersion.", "check_against_measurements": {"summary": "Against measurements on dense films and bulk glasses of oxides and oxynitrides, this method's mean error, and its root-mean-square error in a change, were: density 1% low and 5% (45 cases); Young's modulus 18% low and 21% (29 cases); index 1% high and 3% (34 cases); dielectric constant κ 3% low and 37% (76 cases); Tauc gap 13% low and 23% (31 cases, and 1 with no value). Over amorphous materials of all sorts, they were 1% high and 2% for 50 bond lengths, and 1% high and 13% for 53 coordination numbers. No formation energy or thermal conductivity was compared.", "properties": {"density": {"bar": "met", "least_change_taken_as_resolved": "12%"}, "Young's modulus": {"bar": "missed, with an error in a change of 21% (23% among films), against a bar of 11% and 64% for predicting no change", "least_change_taken_as_resolved": "26%"}, "refractive index": {"bar": "missed, with an error in a change of 4.1% among films, against a bar of 3.5% and 19% for predicting no change", "least_change_taken_as_resolved": "7%"}, "dielectric constant κ": {"bar": "missed, with an error in a change of 37% (45% among films), against a bar of 15% and 90% for predicting no change", "least_change_taken_as_resolved": "57%"}, "Tauc gap": {"bar": "missed, with an error in a change of 23%, against a bar of 9% and 39% for predicting no change", "least_change_taken_as_resolved": "26%"}, "mean bond length": {"bar": "missed, with an error in a change of 2.7% among films, against a bar of 2% and 22% for predicting no change", "least_change_taken_as_resolved": "4%"}, "mean coordination number": {"bar": "missed, with an error in a change of 13% (15% among films), against a bar of 10% and 69% for predicting no change", "least_change_taken_as_resolved": "17%"}}}, "atoms_in_the_cell": {"O": 69, "Ta": 18, "Ti": 12}, "density_g_per_cm3": 6.774, "youngs_modulus_gpa": 109.726, "mean_coordination": 5.9, "mean_bond_length_angstrom": 1.969, "formation_energy_ev_per_atom": -3.139, "static_dielectric_constant": 25.006, "refractive_index": 2.284, "tauc_gap_ev": 4.238, "bulk_modulus_gpa": 113.403, "shear_modulus_gpa": 40.981, "electronic_dielectric_constant": 4.959, "hse06_gap_between_levels_at_gamma_ev": 4.158, "failures": [], "structure_from_the_learned_potential": {"cubic_cell_side_angstrom": 10.714, "positions_angstrom": {"O": [[4.24, 2.687, 9.35], [1.618, 6.272, 8.233], [5.681, 8.638, 9.81], [5.755, 9.391, 7.04], [7.464, 2.294, 5.266], [5.622, 5.516, 2.36], [9.965, 10.235, 4.867], [7.822, 4.36, 6.944], [8.967, 7.853, 5.52], [0.155, 3.002, 1.671], [9.514, 9.046, 2.638], [6.548, 1.106, 8.228], [5.209, 1.113, 2.375], [2.706, 9.453, 1.848], [0.565, 1.461, 9.295], [6.056, 5.542, 5.059], [3.563, 6.345, 3.353], [0.125, 4.196, 3.921], [3.586, 8.042, 7.919], [3.371, 7.709, 0.081], [2.394, 1.765, 0.567], [9.489, 2.183, 6.923], [2.084, 5.738, 1.598], [2.863, 9.923, 6.0], [0.574, 3.708, 7.742], [7.395, 2.959, 2.282], [8.703, 1.196, 0.66], [5.413, 3.322, 7.115], [9.088, 2.998, 9.446], [0.106, 10.401, 0.375], [4.06, 5.324, 7.596], [2.141, 5.788, 5.406], [10.713, 6.606, 3.536], [4.461, 10.056, 3.865], [5.177, 3.135, 4.196], [0.584, 1.664, 5.342], [6.633, 9.844, 1.584], [4.914, 0.869, 5.867], [9.529, 5.739, 8.881], [8.748, 0.082, 8.967], [6.439, 6.007, 8.8], [0.376, 7.837, 1.152], [10.059, 5.662, 6.37], [2.392, 3.725, 3.376], [7.84, 0.243, 3.605], [2.67, 2.024, 7.154], [6.273, 1.461, 0.179], [4.46, 5.29, 10.489], [2.712, 1.396, 3.955], [4.099, 0.067, 8.521], [7.903, 8.406, 8.11], [6.709, 3.486, 9.506], [4.239, 10.542, 0.285], [10.313, 8.405, 8.859], [8.122, 7.187, 3.289], [1.249, 9.032, 3.889], [0.769, 0.726, 2.425], [8.241, 7.515, 0.33], [4.458, 3.294, 1.329], [0.406, 10.67, 7.286], [7.951, 10.452, 6.025], [8.334, 4.69, 4.158], [0.853, 8.032, 6.44], [5.003, 7.862, 2.111], [9.333, 5.272, 1.628], [4.229, 7.521, 5.449], [9.593, 2.114, 3.607], [6.364, 8.527, 4.475], [1.849, 9.619, 9.389]], "Ta": [[1.724, 5.475, 3.608], [8.305, 9.055, 4.208], [1.049, 9.669, 5.661], [5.254, 4.48, 8.957], [7.107, 7.57, 9.508], [1.006, 2.369, 3.549], [10.682, 6.867, 7.817], [9.096, 1.284, 5.266], [4.71, 9.752, 1.974], [5.399, 6.867, 3.991], [3.603, 9.112, 9.426], [9.397, 4.035, 7.962], [10.644, 10.247, 9.172], [3.807, 6.333, 1.25], [0.886, 9.477, 2.079], [4.454, 1.606, 7.591], [7.316, 0.899, 1.833], [9.42, 7.161, 1.76]], "Ti": [[4.421, 1.344, 4.131], [0.616, 1.609, 0.588], [7.309, 10.176, 7.644], [7.643, 1.785, 9.672], [6.613, 3.802, 5.737], [0.853, 1.977, 7.388], [4.217, 1.793, 0.299], [9.354, 6.173, 4.741], [5.686, 3.704, 2.532], [9.168, 3.83, 2.77], [3.031, 6.533, 6.917], [4.627, 9.356, 5.688]]}}, "structure_relaxed_by_dft": {"cubic_cell_side_angstrom": 10.656, "positions_angstrom": {"O": [[4.146, 2.644, 9.338], [1.065, 6.505, 7.937], [6.772, 8.965, 9.326], [5.704, 9.323, 7.01], [7.348, 2.154, 5.34], [5.956, 5.691, 1.969], [9.948, 10.194, 4.794], [7.679, 4.264, 6.942], [9.345, 7.534, 5.251], [0.181, 3.107, 1.828], [9.457, 8.879, 2.634], [6.366, 1.108, 8.129], [4.949, 1.019, 2.239], [2.618, 9.475, 1.681], [0.538, 1.522, 9.398], [6.298, 5.134, 4.604], [4.051, 5.493, 3.28], [0.541, 4.184, 4.479], [3.53, 7.879, 8.034], [4.235, 8.025, 0.238], [2.361, 1.791, 0.693], [9.451, 2.282, 6.96], [2.311, 6.208, 1.773], [2.988, 9.583, 5.921], [0.529, 3.788, 7.978], [7.038, 2.905, 2.496], [8.77, 1.614, 1.205], [5.183, 3.382, 7.069], [8.955, 3.103, 9.513], [10.615, 10.419, 0.449], [3.564, 5.186, 7.662], [2.186, 6.183, 5.213], [0.132, 6.273, 3.196], [4.528, 9.958, 3.785], [4.973, 2.947, 4.264], [0.551, 1.477, 5.47], [6.535, 9.798, 1.537], [4.813, 0.852, 5.829], [9.09, 5.934, 8.78], [8.647, 0.305, 9.001], [6.087, 6.152, 8.798], [0.263, 7.779, 1.047], [9.906, 5.469, 6.45], [2.425, 3.512, 3.193], [7.803, 0.206, 3.623], [2.578, 2.104, 7.087], [6.324, 1.512, 0.199], [4.134, 5.287, 10.392], [2.486, 1.095, 4.194], [3.824, 0.005, 8.322], [8.074, 7.826, 7.384], [6.519, 3.579, 9.33], [4.261, 10.57, 0.091], [9.919, 8.475, 8.82], [7.896, 7.123, 3.192], [1.28, 9.079, 3.841], [0.685, 0.746, 2.465], [8.194, 7.333, 0.303], [4.535, 3.376, 1.401], [0.497, 0.047, 7.402], [8.077, 10.276, 6.174], [8.616, 4.468, 3.908], [0.685, 8.448, 6.405], [4.81, 7.816, 2.545], [9.072, 5.053, 1.434], [4.641, 7.28, 5.252], [9.585, 2.221, 3.788], [6.562, 8.561, 4.579], [1.684, 9.401, 9.539]], "Ta": [[1.99, 5.368, 3.556], [8.447, 8.955, 4.288], [1.224, 10.041, 5.504], [4.97, 4.568, 8.841], [7.547, 7.272, 9.133], [0.974, 2.327, 3.658], [10.05, 7.298, 7.201], [9.015, 1.237, 5.382], [4.626, 9.641, 1.806], [5.927, 6.809, 3.824], [3.451, 9.15, 9.402], [9.297, 4.169, 8.017], [10.441, 10.242, 9.162], [4.117, 6.339, 1.302], [0.797, 9.381, 2.023], [4.34, 1.605, 7.525], [7.173, 0.94, 1.947], [9.323, 6.964, 1.731]], "Ti": [[4.267, 1.213, 4.112], [0.564, 1.647, 0.699], [7.14, 10.038, 7.795], [7.428, 1.976, 9.499], [6.484, 3.651, 5.757], [0.792, 2.067, 7.537], [4.169, 1.849, 0.389], [9.801, 5.523, 4.604], [5.434, 3.98, 2.787], [8.921, 3.46, 2.305], [2.599, 6.564, 7.065], [4.741, 9.076, 5.524]]}}, "run_times": ["melt and quench on the learned potential PET-MAD-S 1.6, 6 runs (96 to 99 atoms): 4,000 to 5,630 s each on 4 vCPUs (Intel Xeon).", "r²SCAN+rVV10 relaxation in VASP, 6 runs (96 to 99 atoms): 530 to 2,783 s each on 16 vCPUs (AMD EPYC).", "r²SCAN response to a field in VASP, 4 runs (96 to 99 atoms): 1,227 to 3,271 s each on 16 vCPUs (AMD EPYC, Intel Xeon).", "r²SCAN+rVV10 force constants in VASP, 4 runs (96 to 99 atoms): 537 to 1,037 s each on 16 vCPUs (AMD EPYC, Intel Xeon).", "r²SCAN+rVV10 elastic constants in VASP, 6 runs (96 to 99 atoms): 949 to 2,565 s each on 16 vCPUs (AMD EPYC, Intel Xeon).", "HSE06 levels in VASP, 4 runs (96 to 99 atoms): 167 to 319 s each on 16 vCPUs (AMD EPYC, Intel Xeon).", "r²SCAN optical spectrum in VASP, 4 runs (96 to 99 atoms): 549 to 1,067 s each on 16 vCPUs (AMD EPYC)."]}